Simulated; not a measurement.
{"formula": "MnCoGa2", "space_group": "P4/mmm", "property": "magnetic moments under pressure", "method": {"name": "r²SCAN, from cells of slightly less and more volume with the shape and atoms relaxed, at 0 K", "program": "dft", "known_error": "In our tests of r²SCAN on three strongly magnetic metals, the net moment's fall with pressure was within 12% of the measured one in two of them, but three times too small in YFe₂, and in 29 crystals whose d ln m/d ln V was 1 or more, another meta-GGA found no magnetic order in half, and typically differed by a factor of two in the rest."}, "notes": ["The remaining notes are on the crystal's structure and ground state.", "r²SCAN puts the magnetic metals Cr, Fe and Co too low in energy beside many of their compounds, so one that has been made can seem unstable, most of all where that element is among its competing phases.", "r²SCAN can give a metal moments that are too large, or that the real one lacks, and can choose the wrong order."], "caution": "The crystal's structure or ground state is in some doubt; see the notes after the results.", "values": {"log_moment_slope_with_log_volume": 0.79, "hydrostatic_bulk_modulus_GPa": 128}, "structure": {"cell": {"a": 3.798, "c": 3.623}, "sites": [["Mn", "1a", 0, 0, 0], ["Co", "1c", 0.5, 0.5, 0], ["Ga", "2e", 0, 0.5, 0.5]], "relaxed_in": "r²SCAN", "starting_structure": "a calculated one from the Alexandria database"}, "ground_state": {"method": "r²SCAN", "program": "dft", "energy_above_hull_meV_per_atom": 41, "magnetic_order": "antiferromagnetic"}, "notes_on_the_results": {"notes": ["With 2% less and more volume (steps of 0.02 in ln V), and the shape and atoms relaxed, in the same magnetic order, the pressure changes by +2.69 and −2.44 GPa, which is a bulk modulus of 128 GPa. Each 1% of volume changes a by 0.29% and c by 0.42%.", "The integral of the spin density's size, which is 1.38 μB per atom, changes by −1.61% when squeezed and by +1.56% when stretched, so d ln m/d ln V is 0.79.", "The remaining notes are on the crystal's structure and ground state.", "The crystal's relaxation moved far from the starting structure."]}, "run_times": {"this_property": ["r²SCAN relaxation in a fixed cell, 7 runs (8 atoms, 810 k-points, spin-polarised, 1 step): 6 to 11 s each on 16 vCPUs (AMD EPYC), summing to 63 s."]}}